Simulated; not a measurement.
{"formula": "RbInS2", "space_group": "C2/c", "property": "the gap and the moments in a hybrid functional", "method": {"name": "a hybrid functional, starting from the crystal as relaxed in r²SCAN+rVV10", "program": "dft", "settings": {"hybrid": "B3LYP"}, "run_in": "B3LYP", "as_run": ["The DFT code calculated the crystal as relaxed in r²SCAN+rVV10, with no atom moved, in B3LYP, which has 20% exact exchange at every range, with parameters fitted to molecules."], "in_general": "Bands and any moments are made self-consistent in the hybrid from the ground state's magnetic order, with atoms held and without spin–orbit coupling. The less a crystal screens, the more exact exchange it needs. In our tests against 125 nonmagnetic solids' measured gaps, HSE06 was mostly nearer where PBE0 gave under 5 eV, which averaged 0.5 too wide. PBE0 was nearer above. Beyond 6.5 eV both fell short. The DFT code gives the levels and the moments, and our own scripts find the band edges among them."}, "notes": ["The DFT code calculated the crystal as relaxed in r²SCAN+rVV10, with no atom moved, in B3LYP, which has 20% exact exchange at every range, with parameters fitted to molecules."], "values": {"band_gap_by_B3LYP_in_eV": 3.55}, "structure": {"cell": {"a": 11.079, "b": 11.079, "c": 15.595, "beta": 100.26}, "sites": [["Rb", "8f", 0.035, 0.1876, 0.3874], ["Rb", "8f", 0.2156, 0.4384, 0.1133], ["In", "8f", 0.1017, 0.1882, 0.6594], ["In", "8f", 0.1469, 0.4367, 0.8408], ["S", "4e", 0, 0.428, 0.25], ["S", "4e", 0, 0.9471, 0.25], ["S", "8f", 0.0467, 0.3129, 0.9391], ["S", "8f", 0.2031, 0.0627, 0.5623], ["S", "8f", 0.2404, 0.1878, 0.2495]], "relaxed_in": "r²SCAN+rVV10", "starting_structure": "a measured one from the Crystallography Open Database"}, "notes_on_the_results": {"notes": ["Band gap (B3LYP): 3.55 eV, direct, at Γ. r²SCAN+rVV10's own gap is 2.69 eV, and direct."]}, "run_times": {"this_calculation": ["B3LYP single point with band energies (32 atoms, 9 k-points, bands at 6 k-points): 41 s on 32 vCPUs (AMD EPYC)."]}}